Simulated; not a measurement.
{"formula": "Sc4NiRu", "space_group": "P4/mmm", "property": "magnetic moments under pressure", "method": {"name": "r²SCAN, from cells of slightly less and more volume with the shape and atoms relaxed, at 0 K", "program": "dft", "known_error": "In our tests of r²SCAN on three strongly magnetic metals, the net moment's fall with pressure was within 12% of the measured one in two of them, but three times too small in YFe₂, and in 29 crystals whose d ln m/d ln V was 1 or more, another meta-GGA found no magnetic order in half, and typically differed by a factor of two in the rest."}, "caution": "The crystal's structure or ground state is in some doubt; see the notes after the results.", "values": {"log_moment_slope_with_log_volume": 3.52, "hydrostatic_bulk_modulus_GPa": 78.8}, "structure": {"cell": {"a": 3.196, "c": 11.513}, "sites": [["Sc", "2g", 0, 0, 0.3671], ["Sc", "2h", 0.5, 0.5, 0.1305], ["Ni", "1a", 0, 0, 0], ["Ru", "1d", 0.5, 0.5, 0.5]], "relaxed_in": "r²SCAN", "starting_structure": "a calculated one from the Alexandria database"}, "ground_state": {"method": "r²SCAN", "program": "dft", "energy_above_hull_meV_per_atom": 37, "magnetic_order": "antiferromagnetic"}, "notes_on_the_results": {"notes": ["With 2% less and more volume (steps of 0.02 in ln V), and the shape and atoms relaxed, in the same magnetic order, the pressure changes by +1.65 and −1.50 GPa, which is a bulk modulus of 78.8 GPa. Each 1% of volume changes a by 0.24% and c by 0.52%.", "The integral of the spin density's size, which is 0.12 μB per atom, changes by −7.38% when squeezed and by +6.68% when stretched, so d ln m/d ln V is 3.52.", "The remaining notes are on the crystal's structure and ground state.", "Only some starts reach its moments, and DFT often gives such a metal moments that the real one lacks, so this one's may not be real."]}, "run_times": {"this_property": ["r²SCAN relaxation in a fixed cell, 7 runs (12 atoms, 484 k-points, spin-polarised): from 37 s to 57 s (both of those: 3 steps) on 16 vCPUs (AMD EPYC), summing to 5.4 min."]}}